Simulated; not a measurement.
{"formula": "In7AlAs8", "space_group": "F-43m", "property": "barrier to an ion's migration", "of": {"ion": "Al", "charge": 3, "mechanism": "vacancy", "path": "the easiest"}, "method": {"name": "HSE06 in a supercell, on paths from nudged elastic bands in the learned potential PET-MAD", "program": "The DFT code, with UPET 0.3.1 and ASE 3.30 for the paths", "known_error": "In our tests on 21 barriers of charged defects in insulators, nearly all of them vacancies, HSE06 missed the measured one by 0.16 eV on average and was too low in 17, where r²SCAN missed by 0.13 eV; none of those had a charge of over 2, for which supercells err more; the highest of those barriers is about 2.7 eV."}, "notes": ["The barrier is the least energy, above the lowest form of one isolated vacancy, at which the hops that were found join into an endless path. The energy to make the vacancy, its binding to other defects, and zero-point motion are left out.", "The potential's own values and the size corrections come from structures that the learned potential PET-MAD relaxed and DFT didn't. The potential was trained on r²SCAN, and has no notion of charge.", "Each energy has its own size correction, for the strain between the defect and its periodic copies, which the potential finds in a cell of 256 atoms. By a sum over point charges, the charge's interaction with its copies makes the barrier too high by about 2.7 eV divided by the static permittivity, which wasn't calculated.", "HSE06 samples the supercell's whole zone with a mesh of 4 k-points.", "The search follows a limited number of forms and hops, and can miss a lower path.", "Fixed settings of the search for hops, unless a run says otherwise: BFGS relaxes the defect's forms to 0.015 eV/Å or for 150 steps, whichever comes first. A band starts with 5 to 9 images between its ends, and has springs of 1 eV/Å² and the improved tangent. FIRE moves it to 0.3 eV/Å or for 25 steps, and then, with its top image climbing and looser limits for the others, to 0.04 eV/Å or for 80 steps. A band that passes a resting place is split there. A top image that hasn't settled is then moved on its own, by BFGS. A hop is given up if its ends relax to other places, if over 0.12 eV/Å is left on its top image, or if an atom jumps over 2.2 Å between images. In a larger cell BFGS relaxes each form and saddle to 0.01 eV/Å or for 110 steps, with a saddle kept from moving along its band. Any band still running 120 minutes into the search is stopped, and so is any relaxation at 180 minutes.", "Fixed settings of DFT's correction of a hop: it takes up to 10 quasi-Newton steps, which start from the potential's force constants and move no atom over 0.2 Å. They end once the next is predicted to change the energy by under 0.02 eV, or 0.06 after the last that is allowed, and that change is added. A saddle whose first forces reach 0.15 eV/Å (rms) is also tested by a step off it, if any step is left. HSE06 takes its own such steps after the semilocal functional's, from that one's geometry and force constants wherever it has settled the cell."], "caution": "Some of these results are doubtful; see the notes after them.", "structure": {"cell": {"a": 12.055}, "sites": [["In", "4a", 0, 0, 0], ["In", "24g", 0.0007, 0.25, 0.25], ["Al", "4b", 0.5, 0.5, 0.5], ["As", "16e", 0.3804, 0.3804, 0.3804], ["As", "16e", 0.875, 0.875, 0.875]], "relaxed_in": "r²SCAN+rVV10", "starting_structure": "an ordered model of a disordered alloy, made by putting other elements into a structure from the Materials Project or the Crystallography Open Database and relaxing it with the learned potential PET-OMat"}, "values": {"barrier_by_its_own_sites_alone_eV": 4.18, "path_crosses_the_crystal": "in all three directions", "hops_calculated_in_DFT": [{"between": "two Al sites", "length_Å": 8.52, "direction": "along ⟨110⟩", "saddle_above_the_lowest_form_eV": 4.18}], "neighbours_of_the_moving_ion": {"at_the_limiting_saddle": "3 As at 2.44 to 2.49 Å and 3 In at 2.96 Å", "nearest_other_atom_there": "As at 3.53 Å", "nearest_As_there_had_they_not_moved": "2.51 to 2.65 Å", "nearest_As_when_it_is_on_its_lattice_site": "4 at 2.50 Å"}, "size_correction_in_the_barrier_eV": -0.02, "by_the_learned_potential_alone": {"barrier_by_its_own_sites_alone_eV": 4.04, "energies_along_the_limiting_hop_without_size_correction_eV": [0.0, 1.35, 3.2, 4.04, 3.79, 3.44, 3.81, 4.06, 3.16, 1.35, 0.0], "limiting_hop_bows_by_Å": 2.9}}, "ground_state": {"method": "r²SCAN+rVV10", "program": "dft", "energy_above_hull_meV_per_atom": 8, "magnetic_order": "none"}, "notes_on_the_results": {"notes": ["Only hops between Al's own sites were tried, and the limiting one is 8.52 Å long, while In has like sites 4.26 Å from them. A path by way of those is probably lower, so this needn't be Al's real barrier. In three zinc-blende alloys, an ion's barrier by such long hops was 1.7 to 2.3 times that by short ones, at a composition where it had most of the sites.", "The supercell has 64 atoms and repeats every 12.1 Å, with the crystal's lattice held. The vacancy is made by removing Al³⁺, against a uniform background charge, so no polaron goes with it. A real vacancy may take a lower charge than that. The lattice is r²SCAN+rVV10's, and HSE06's own could give another barrier. Nothing is added to HSE06 for the dispersion forces that the ground state's method has. The potential has no notion of charge, so its own energies may be those of another charge.", "As the potential relaxes it, the path of the 4.18 eV hop bows 2.9 Å, so there may be other ways between its ends, which weren't followed.", "In the potential, and before any correction for the cell's size, the limiting hop has a resting place on the way, 0.62 eV below the saddle.", "For comparison, r²SCAN+rVV10 by the DFT code puts the limiting saddle 4.03 eV above the same form of the vacancy, with the same correction for the cell's size, where HSE06 has 4.18.", "On the vacancy as r²SCAN+rVV10 had relaxed it, HSE06 found forces of 0.04 eV/Å (rms), so small that the gain from relaxing was only estimated. On the saddle as r²SCAN+rVV10 had relaxed it, HSE06 found forces of 0.06 eV/Å (rms), and took 1 step, which moved atoms by up to 0.05 Å.", "The potential's own barrier is rough, as any over 3 eV is, since a potential learns few cells that are so squeezed.", "In the supercell the potential has 4.06 eV for the saddle that limits its own easiest path, and on the same structures, with no atom moved, a second potential, PET-OMat, has 3.31 eV.", "The remaining notes are on the crystal's structure and ground state.", "In r²SCAN+rVV10, a gap as narrow as this crystal's is often half the real one, or less."]}, "run_times": {"this_property": ["HSE06 single point (16 atoms, 16 k-points): 28 s on 16 vCPUs (AMD EPYC).", "HSE06 single point, 3 runs (63 atoms, 4 k-points, charged cell): 50 to 84 s each on 32 vCPUs (AMD EPYC), summing to 3.6 min.", "r²SCAN+rVV10 single point, 3 runs: from 8 s (16 atoms, 16 k-points) to 40 s (63 atoms, 4 k-points, charged cell) on 4 vCPUs (AMD EPYC), summing to 88 s.", "r²SCAN+rVV10 single point, 2 runs (63 atoms, 4 k-points, charged cell): 18 to 26 s each on 16 vCPUs (AMD EPYC).", "The learned potential PET-MAD, relaxations and nudged elastic bands for a vacancy's hops (63 atoms, at least 1 path, minima and saddles relaxed again with 255 atoms): 6.7 min on 16 vCPUs (AMD EPYC).", "The learned potential PET-MAD, finite-difference Hessian to precondition DFT's steps, 2 runs (63 atoms): 67 to 68 s each on 4 vCPUs (AMD EPYC).", "Together these used 4.3 vCPU-hours."]}}